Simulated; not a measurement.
{"formula": "NbCoP", "space_group": "Pnma", "property": "vacancy", "of": {"defect": "Nb vacancy", "charge": 0}, "method": {"name": "r²SCAN supercell, relaxed in a fixed cell", "program": "dft", "known_error": "In 25 pure metals the vacancy's energy was 0.3 eV from the measured one on average and up to 1.1 eV off; no alloy or metallic compound was checked, and of magnetic compounds only two oxides, whose O vacancies were 0.3 and 0.9 eV too high."}, "notes": ["It is in a ferromagnetic supercell of 48 atoms that repeats every 9.3 Å.", "In the compound the chemical potential of Nb is at most its element's, and wherever it is lower, the vacancy costs less by as much.", "The remaining notes are on the crystal's structure and ground state.", "r²SCAN can give a metal moments that are too large, or that the real one lacks, and can choose the wrong order."], "structure": {"cell": {"a": 6.11, "b": 3.578, "c": 6.951}, "sites": [["Nb", "4c", 0.0218, 0.25, 0.1724], ["Co", "4c", 0.1436, 0.25, 0.5644], ["P", "4c", 0.2803, 0.25, 0.881]], "relaxed_in": "r²SCAN", "starting_structure": "a calculated one from the Materials Project"}, "values": {"formation_energy_with_its_atom_put_in_its_element_eV": 1.95, "the_same_with_no_atom_moved_eV": 2.27, "element_as": "bcc Nb (space group Im-3m)", "change_of_net_moment_muB": -3.6}, "ground_state": {"method": "r²SCAN", "program": "dft", "energy_above_hull_meV_per_atom": 0, "magnetic_order": "ferromagnetic"}, "notes_on_the_results": {"notes": ["Relaxing moves the nearest atoms: 5 P by 0.10 Å inwards on average; 6 Co by 0.01 Å outwards on average; 2 Nb by under 0.01 Å.", "A learned potential (PET-OMat) gave DFT its first guess, and found no other low minimum by pushing the atoms around this vacancy."]}, "run_times": {"this_property": ["The learned potential PET-OMat, relaxations of a supercell with a vacancy (47 atoms, 1 defect position): 19 s on 16 vCPUs (Intel Xeon).", "r²SCAN relaxation in a fixed cell, 2 runs (3×3×3 k-mesh, spin-polarised): 67 s (48 atoms, 4 steps) and 75 s (47 atoms, 5 steps) on 16 vCPUs (AMD EPYC).", "r²SCAN single point, 3 runs (spin-polarised): from 24 s (12 atoms, 1,024 k-points) to 6.3 min (47 atoms, 256 k-points) on 16 vCPUs (AMD EPYC), summing to 7.5 min.", "r²SCAN single point (12 atoms, 108 k-points, spin-polarised): 16 s on 4 vCPUs (AMD EPYC).", "Together these used 2.7 vCPU-hours.", "Its runs, timed or not, include those on the perfect crystal, but not any shared ones behind its element's energy."]}}